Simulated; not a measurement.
{"formula": "Hf3Zn2Al", "space_group": "P4/mmm", "property": "orbital make-up of the electronic states", "method": {"name": "r²SCAN, with Löwdin's projections of the states", "program": "our DFT code", "known_error": "In our tests on 61 crystals, our DFT code and VASP agreed within 0.05 eV on a centre and 1 point on a share nine times in ten, but another choice of orbitals often changes a share by 10 to 60% of itself, and typically moves a centre by 0.1 eV, or by 0.3 for an early metal's d and 0.7 for a metal's p."}, "notes": ["Our DFT code projects the states on free atoms' orbitals, made orthogonal by Löwdin's method, and our own script averages over energy, so counts and shares are approximate.", "A shell's centre is the mean energy of the middle 80% of its filled states, over all its element's atoms, and its marks are the means around their 10% and 90% points. Its count includes its share of the bonds, so a formally empty shell has one too.", "In our tests against measurement (in arXiv:1505.05245 and arXiv:2007.11150), r²SCAN put the d states of Zn and Cd 1.6 to 3.2 eV too high.", "Energies are from the Fermi level, and states are counted down to −17 eV. A shell may have gaps between its marks, so its centre is a mean and needn't be a level. Weight in a distant band can pull a mark far out, and the centre too.", "Densities of states are of both spins, and are converged to about 5%, except beside narrow peaks and in dips. Those at the Fermi level are averaged over about 0.1 eV, so beside a steep edge they take in its tail.", "The rest of the states lies in shells that aren't named, such as most elements' outer s, or in no orbital, as between the atoms. Most metals' empty p shells aren't projected on, so their neighbours' counts and shares take in part of that weight.", "These states are calculated without spin–orbit coupling, which would split Hf 5d."], "values": {"filled_shells": {"Hf 5d": {"electrons_per_atom": 3.5, "centre_eV": -2.0, "lower_mark_eV": -5.4, "upper_mark_eV": -0.4}, "Zn 3d": {"electrons_per_atom": 9.9, "centre_eV": -7.41, "lower_mark_eV": -7.6, "upper_mark_eV": -7.2}, "Al 3p": {"electrons_per_atom": 2.3, "centre_eV": -3.13, "lower_mark_eV": -6.7, "upper_mark_eV": -1.0}}, "states_at_the_fermi_level_per_eV_per_atom": 0.55, "mean_states_per_eV_per_atom_in_ranges_from_the_fermi_level": {"−1.5 to 0 eV": 0.68, "−0.3 to 0 eV": 0.59, "0 to 0.3 eV": 0.67, "0 to 1.5 eV": 0.54}, "shares_at_the_fermi_level_percent": {"Hf 5d": 83, "Al 3p": 3, "Zn 3d": 1, "the rest": 13}, "states_at_the_fermi_level_per_eV_per_atom_of_its_element": {"Hf 5d": 0.91, "Zn 3d": 0.013, "Al 3p": 0.11}}, "structure": {"cell": {"a": 3.067, "c": 11.463}, "sites": [["Hf", "1a", 0, 0, 0], ["Hf", "2g", 0, 0, 0.3273], ["Zn", "2h", 0.5, 0.5, 0.1623], ["Al", "1d", 0.5, 0.5, 0.5]], "relaxed_in": "r²SCAN", "starting_structure": "a calculated one from the Alexandria database"}, "ground_state": {"method": "r²SCAN", "program": "our DFT code", "energy_above_hull_meV_per_atom": 70, "magnetic_order": "none"}, "notes_on_the_results": {"notes": ["Within 1.5 eV of the Fermi level the density of states, per eV and atom and averaged over about 0.1 eV, is highest (0.81) at −0.80 eV. Within 1.5 eV of the Fermi level it is lowest (0.34) at +1.40 eV."]}, "run_times": {"this_property": ["Our DFT code, r²SCAN single point with density of states (6 atoms, 432 k-points, 2,646-point k-mesh for the density of states): 47 s on 4 vCPUs (AMD EPYC)."]}}